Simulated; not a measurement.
{"formula": "LaNdCu2O2Te2", "space_group": "P4mm", "property": "electric field gradients and quadrupole couplings", "method": {"name": "r²SCAN", "program": "our DFT code", "known_error": "In our tests on 74 crystals, 83 quadrupole couplings of various elements lay typically 10% from the measured ones, and within 25% four times in five, though small ones can be far off."}, "notes": ["The gradients are for atoms at rest. Vzz is the tensor's principal value of largest size. A coupling is the size of eQVzz/h, for the isotope's tabulated quadrupole moment Q (Stone, IAEA, INDC(NDS)-0833, 2021). A site's number counts its element's sites in the structure's order.", "Spin–orbit coupling is left out, which can move the gradients at and beside Te. In our tests it moved some heavy elements' by next to nothing, and Bi's in Bi₂Se₃ by over half.", "Any hyperfine field from the 4f moments of Nd is left out.", "The remaining notes are on the crystal's structure and ground state.", "Nd is calculated as trivalent, with its 4f electrons held in the core, so their moment and levels are left out. Its PAW file is pslibrary's, regenerated with an added f projector that was set by agreement with VASP.", "r²SCAN puts Cu's and Ag's filled d levels too high, so such a compound's gap is typically 0.6 to 1.1 eV too narrow, and can close.", "With spin–orbit coupling a gap in r²SCAN is usually too narrow, so it needn't be nearer the real one than the gap without.", "The ground state's values with spin–orbit coupling are our DFT code's without it, plus the changes that VASP finds in r²SCAN, since our DFT code can't add it with our PAW files that hold 4f electrons in the core."], "caution": "The crystal's structure or ground state is in some doubt; see the notes after the results.", "structure": {"cell": {"a": 4.145, "c": 9.387}, "sites": [["La", "1a", 0, 0, 0], ["Nd", "1b", 0.5, 0.5, 0.2491], ["Cu", "2c", 0.5, 0, 0.6233], ["O", "2c", 0.5, 0, 0.1269], ["Te", "1a", 0, 0, 0.4468], ["Te", "1b", 0.5, 0.5, 0.7979]], "relaxed_in": "r²SCAN", "starting_structure": "a calculated one from the Open Quantum Materials Database"}, "values": {"sites": {"La": {"Vzz_1e21_V_per_m2": 9.84, "asymmetry": 0.0, "isotope": "139La", "quadrupole_coupling_size_MHz": 49.0, "highest_NQR_line_MHz": 10.5}, "Nd": {"Vzz_1e21_V_per_m2": null}, "Cu": {"Vzz_1e21_V_per_m2": -0.58, "asymmetry": 0.05, "Vzz_axis": "along c", "isotope": "63Cu", "quadrupole_coupling_size_MHz": 3.09, "highest_NQR_line_MHz": 1.54}, "O": {"Vzz_1e21_V_per_m2": -0.83, "asymmetry": 0.23, "isotope": "17O", "quadrupole_coupling_size_MHz": 0.514, "highest_NQR_line_MHz": 0.153}, "Te1": {"Vzz_1e21_V_per_m2": 3.17, "asymmetry": 0.0}, "Te2": {"Vzz_1e21_V_per_m2": 4.99, "asymmetry": 0.0}}}, "ground_state": {"method": "r²SCAN", "program": "our DFT code", "energy_above_hull_meV_per_atom": 17, "magnetic_order_without_4f_moments": "none"}, "notes_on_the_results": {"notes": ["In 10²¹ V/m², Vzz comes out as +13.0 (asymmetry 0.00) at Nd. That isn't given as a value, since the 4f electrons are frozen as a round shell, which leaves out their own gradient.", "By Löwdin's projections, Cu's d orbitals hold 9.86 electrons, and dxy + dx²−y² − (dxz + dyz)/2 − dz² is 0.00, with z along the axis of Vzz. These counts move charge from anions to cations, so they compare only between sites with like neighbours, and to about 0.03 electron. A positive imbalance makes Vzz more positive, but uneven p orbitals, which aren't counted, often outweigh it.", "The remaining notes are on the crystal's structure and ground state.", "The ground state's band edges weren't searched for again with spin–orbit coupling, so its gap with that may be too wide."]}, "run_times": {"this_property": ["Our DFT code, r²SCAN single point with electric field gradients (8 atoms, 256 k-points): 27 s on 4 vCPUs (Intel Xeon).", "Our DFT code, r²SCAN single point (8 atoms, 256 k-points): 32 s on 4 vCPUs (Intel Xeon).", "Together these used 3.9 vCPU-minutes."]}}